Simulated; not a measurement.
{"formula": "BaPd5Ge2", "space_group": "Immm", "property": "Bader charges", "method": {"name": "r²SCAN, with Bader's analysis of the density", "program": "our DFT code", "known_error": "In our tests on over 100 crystals, our DFT code's and VASP's mean charges of an element differed by 0.01 e in the median, and by about 0.3 e at most, in perchlorates, where our DFT code's match a calculation with all the electrons."}, "notes": ["A Bader charge is not an oxidation state: in a salt it's usually smaller, and in an alloy it also counts how the atoms share the space.", "Our own script averages the atoms' charges, and gives any maximum of the density on a bond between two like atoms of a non-metal or metalloid to those atoms.", "Electrons between the atoms, as in an electride, count as an atom's unless the density has a maximum there."], "caution": "The crystal's structure or ground state is in some doubt; see the notes after the results.", "structure": {"cell": {"a": 4.041, "b": 7.21, "c": 10.24}, "sites": [["Ba", "2a", 0, 0, 0], ["Pd", "2d", 0.5, 0, 0.5], ["Pd", "8l", 0, 0.1907, 0.344], ["Ge", "4j", 0.5, 0, 0.2628]], "relaxed_in": "r²SCAN", "starting_structure": "a calculated one from the Alexandria database"}, "values": {"mean_charges_e": {"Ba": 1.28, "Pd": -0.36, "Ge": 0.25}, "mean_basin_volumes_Å3": {"Ba": 24.4, "Pd": 19.0, "Ge": 14.9}}, "ground_state": {"method": "r²SCAN", "program": "our DFT code", "energy_above_hull_meV_per_atom": 21, "magnetic_order": "none"}, "notes_on_the_results": {"notes": ["The remaining notes are on the crystal's structure and ground state.", "Another structure of this formula, one built by analogy with a form of BaAu₅Ge₂, in space group Pnma, lies 20 meV per atom below the crystal."]}, "run_times": {"this_property": ["Our DFT code, r²SCAN single point with Bader charges (8 atoms, 576 k-points): 44 s on 4 vCPUs (AMD EPYC)."]}}